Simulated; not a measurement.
{"film": "amorphous In–Ga–Zn oxide (In:Ga:Zn = 1:1:2)", "defect": "one added H", "method": "Plane-wave PAW DFT in VASP 6.6.1, with the potentials In_d, Ga_d_GW, Zn, O and H, at 450 eV, in a periodic amorphous cell of about 72 metal atoms, made self-consistent at the one k-point (¼, ¼, ¼). Each run begins with a rough one in PBEsol, which in a charged cell gives a BRMIX warning, as it starts from neutral atoms. Every run is a single point at a structure that r²SCAN relaxed in our DFT code, in a cell that a learned potential had quenched. A defect's structure is a minimum from a search about one site. It needn't be the lowest there, nor its charge the stable one. The cell has one defect for about 100 O, and a uniform background cancels any charge. Its O are matched to the perfect film's by the least movement, which also names any vacant site, and a distance from the defect is from the nearest of that site and its H. r²SCAN and LAK are meta-GGAs, and HSE06 is a screened hybrid. A quadrupole coupling, as NMR sees it, is C_Q = eQV_zz/h, where V_zz is the largest principal value in size of the electric field gradient at the nucleus, with the atoms at rest and no spin. η is that tensor's asymmetry, from 0 to 1, and near 1 the sign of C_Q means little. Q is 2.85783 for ²H, −25.58 for ¹⁷O, 772 for ¹¹⁵In, 107 for ⁷¹Ga and 122 for ⁶⁷Zn, in mb (Pyykkö, Mol. Phys. 116, 1328, 2018), the last good to 8%. The cores are frozen, so their polarisation is left out. The atoms described are any H, any hydroxyl's O, the nearest metal to any H on metal and, where electrons are trapped, the nearby metal or pair of metals whose spheres gain most s electrons in r²SCAN. Beside an H, those must also match the metals that hold the electrons in our DFT code. If that leaves no O or no metal, the most changed one is added, which is that within 4 Å whose 1s level the defect moves most, up or down. In, Ga and Zn count as bonded to O within 2.65, 2.35 and 2.5 Å, and to H within 2.45, 2.2 and 2.25, and H to O within 1.3.", "film's_making": "The film is modelled by 8 cubic, periodic and stoichiometric cells of 162 atoms, with no surface and no hydrogen of their own. A learned potential cooled each from a melt, at 30 K/ps from 1,900 to 700 K, at no pressure. Most compositions were cooled more slowly, but those like this one then tend to crystallise. r²SCAN relaxed the cells to zero pressure, though a cube keeps a shear stress of about 1 GPa, and aged them: it put a vacancy (neutral, and +2) or a proton at each O, or a hydride beside each metal atom, relaxed, undid that and relaxed again, and kept any form that was over 0.04 eV lower with no O–O or metal–metal bond. A wider search can still find lower ones. A sputtered or ALD film isn't made so, and its structure may differ.", "known_errors": "Against PySCF's r²SCAN with all electrons in 11 small molecules, the gradients at In, Ga and Zn were on average 10 to 12% too small with the usual potentials, and 2 to 4% with semicore ones, which free the next s and p shells. With either they were about 4% too small at O, and 3% too large at H. In four cells of amorphous InGaZnO₄, semicore potentials raised In's by 10%, Ga's by 9% and Zn's by 4%. No value here is corrected for that. In five defects' cells with the usual potentials, a cutoff of 600 eV or four k-points moved an element's in r²SCAN by under 1% on average. No larger cell was tried, and no second code has repeated a film.", "lab_check": "Against seven measured couplings of Zn, Ga and O in crystalline oxides and hydroxides, r²SCAN's median miss was 20%, which misses our bar of 15%, LAK's 20% and HSE06's 18%. r²SCAN's were 20 to 26% too small at three Ga, 43% at the one Zn, and up to 17% too large at three O. With semicore potentials, which we tried afterwards, its median miss was 18%. We found none at In or H, or in a film.", "series": "Quadrupole couplings: added H atoms in amorphous In–Ga–Zn oxide (In:Ga:Zn = 1:1:2)", "cell": {"name": "cell 3, site 87", "atoms_with_no_defect": "In18 Ga18 Zn36 O90", "side_Å": 12.61, "film's_density_g/cm³": 5.67}, "charge": "−1", "hydrogen_is": "H on metal", "atoms_within_4_Å_of_the_defect_or_described_below,_by_their_numbers_in_this_cell,_xyz_in_Å": "H 162: 0.00 0.00 0.00; Zn 64: 1.55 0.96 0.01; In 3: 0.34 -1.90 -0.12; O 140: 2.11 -0.90 -0.96; O 133: 1.08 0.54 2.19; O 87: -1.79 1.04 -1.57; O 146: -0.99 -2.12 1.54; Zn 48: 0.28 -1.09 2.63; O 95: -1.07 -2.18 -1.64; O 110: 1.14 2.20 -1.57; Ga 34: -1.81 -0.65 -2.31; Zn 36: 1.49 -0.71 -2.74; Zn 47: -3.05 0.99 -0.02; Ga 32: -0.62 2.28 -2.24; O 102: -1.64 2.38 1.62; O 113: -0.24 -0.32 -3.49; In 4: 0.28 2.48 2.58; Zn 52: -2.49 -1.03 2.41; O 150: 3.45 0.88 0.75; O 86: -3.59 -0.75 -0.80; O 94: 1.97 3.00 1.16; O 85: 2.96 -2.24 1.44", "about_this_form": ["This form came from a search for H on metal, which usually isn't the lowest at this charge: in r²SCAN a hydroxyl beside a metal–metal bond is often lower."], "nuclei": [{"nucleus": "²H of atom 162", "is": "an H on metal", "neighbours_(and_how_many_O_each_metal_has)": "Zn at 1.82 Å (5 O), In at 1.93 Å (4 O); nearest O at 2.48 and 2.50 Å", "C_Q_MHz": {"r²SCAN": 0.032, "LAK": 0.033, "HSE06": 0.034}, "η": {"r²SCAN": 0.7, "LAK": 0.68, "HSE06": 0.7}}, {"nucleus": "¹⁷O of atom 140", "is": "the most changed O within 4 Å", "neighbours_(and_how_many_O_each_metal_has)": "Zn at 1.90 Å (4 O), Zn at 2.17 Å (5 O), In at 2.20 Å (4 O), In at 2.34 Å (6 O)", "from_the_defect_Å": 2.48, "in_the_perfect_film": "Zn at 1.88 Å (4 O), Zn at 1.99 Å (5 O), In at 2.06 Å (4 O)", "moved_from_there_Å": 0.63, "in_the_perfect_film_in_r²SCAN": {"C_Q_MHz": 3.96, "η": 0.64}, "C_Q_MHz": {"r²SCAN": 2.91, "LAK": 2.86, "HSE06": 3.04}, "η": {"r²SCAN": 0.22, "LAK": 0.18, "HSE06": 0.24}}, {"nucleus": "⁶⁷Zn of atom 64", "is": "the nearest metal to an H on metal", "neighbours": "O at 2.04, 2.05, 2.17, 2.27 and 2.39 Å; H at 1.82 Å; nearest metal In at 3.10 Å", "from_the_defect_Å": 1.82, "in_the_perfect_film": "O at 1.99, 2.01, 2.03, 2.17 and 2.18 Å; nearest metal In at 3.07 Å", "moved_from_there_Å": 0.24, "in_the_perfect_film_in_r²SCAN": {"C_Q_MHz": 22.8, "η": 0.05}, "C_Q_MHz": {"r²SCAN": -11.4, "LAK": -11.8, "HSE06": -11.7}, "η": {"r²SCAN": 0.9, "LAK": 0.94, "HSE06": 0.92}}], "other_atoms_within_4_Å": {"columns": "the atom (and its neighbours), its distance from the defect in Å, C_Q in MHz in the perfect film in r²SCAN, the same here in r²SCAN, LAK and HSE06, and η here in r²SCAN", "rows": ["In 3 (4 O and 1 H, was 4 O) 1.93 -149 136 138 148 0.26", "O 133 (In2Zn2) 2.50 -2.19 2.92 2.77 3.09 0.85", "O 87 (Ga2Zn) 2.60 5.01 5.49 5.12 5.71 0.45", "O 146 (InZn3) 2.80 -4.63 -3.82 -3.61 -4.02 0.94", "Zn 48 (4 O) 2.86 -20.5 -22.5 -22.8 -23.6 0.57", "O 95 (InGaZn) 2.93 5.22 5.20 4.87 5.39 0.29", "O 110 (Ga2Zn) 2.93 4.64 4.80 4.46 5.02 0.43", "Ga 34 (5 O) 3.01 26.4 24.4 24.7 25.2 0.45", "Zn 36 (4 O) 3.20 22.7 -22.4 -22.8 -23.5 0.94", "Zn 47 (4 O) 3.21 24.4 29.4 30.1 29.7 0.17", "Ga 32 (4 O) 3.26 9.8 11.2 11.3 11.7 0.32", "O 102 (InGaZn) 3.31 4.50 4.80 4.57 4.95 0.22", "O 113 (Ga2Zn) 3.51 1.70 4.01 3.81 4.12 0.07", "In 4 (6 O) 3.59 -125 -123 -122 -127 0.38", "Zn 52 (4 O) 3.62 28.0 27.2 27.8 27.7 0.23", "O 150 (In2GaZn) 3.64 3.26 2.64 2.53 2.75 0.63", "O 86 (In2GaZn) 3.76 2.57 2.95 2.76 3.11 0.83", "O 94 (In2GaZn) 3.78 3.90 -3.48 -3.39 3.58 0.98", "O 85 (In2Zn) 3.98 3.99 3.99 3.72 4.16 0.44"]}, "run_times": ["r²SCAN ground state, with core levels and field gradients, in VASP, 2 runs (162 to 163 atoms): 491 to 693 s each on 16 vCPUs (Intel Xeon).", "LAK ground state, with core levels and field gradients, in VASP (163 atoms): 1,022 s on 16 vCPUs (AMD EPYC).", "HSE06 ground state, with core levels and field gradients, in VASP (163 atoms): 1,382 s on 16 vCPUs (AMD EPYC)."]}